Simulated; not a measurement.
{"formula": "CaPdP2O7", "space_group": "Imma", "property": "band gap under pressure", "method": {"name": "r²SCAN, from cells of slightly less and more volume with the shape and atoms relaxed, at 0 K", "program": "dft", "known_error": "In our tests of r²SCAN on nine mostly stiff crystals without moments, the gap's dE/d ln V was on average 1.0 eV from the measured one and its dE/dP 7 meV per GPa, though a soft crystal's error per GPa can be many times that."}, "caution": "The crystal's structure or ground state is in some doubt; see the notes after the results.", "values": {"gap_slope_with_pressure_meV_per_GPa": -27.1, "gap_slope_with_log_volume_eV": 2.05, "least_direct_gap_slope_with_log_volume_eV": 1.99, "hydrostatic_bulk_modulus_GPa": 75.6}, "structure": {"cell": {"a": 5.873, "b": 12.963, "c": 7.26}, "sites": [["Ca", "4a", 0, 0, 0], ["Pd", "4c", 0.25, 0.25, 0.25], ["P", "8h", 0, 0.1398, 0.5616], ["O", "4e", 0, 0.25, 0.6632], ["O", "8h", 0, 0.0574, 0.7031], ["O", "16j", 0.2192, 0.1374, 0.4434]], "relaxed_in": "r²SCAN", "starting_structure": "a calculated one from the Materials Cloud three-dimensional crystals database, as copied in the data set Massive Atomic Diversity"}, "ground_state": {"method": "r²SCAN", "program": "dft", "energy_above_hull_meV_per_atom": 0, "band_gap_eV": 0.76, "magnetic_order": "none"}, "notes_on_the_results": {"notes": ["With 2% less and more volume (steps of 0.02 in ln V), and the shape and atoms relaxed, the pressure changes by +1.59 and −1.43 GPa, which is a bulk modulus of 75.6 GPa. Each 1% of volume changes a by 0.58%, b by 0.26% and c by 0.16%.", "The r²SCAN gap changes by −42 meV when squeezed and by +40 meV when stretched, so dE/d ln V is 2.05 eV and dE/dP is −27.1 meV per GPa.", "The least direct gap changes by −41 meV when squeezed and by +39 meV when stretched, so its dE/d ln V is 1.99 eV and its dE/dP is −26.4 meV per GPa.", "The remaining notes are on the crystal's structure and ground state.", "In our tests on compounds of Rh, Ir, Pd, Pt or Au with oxygen or a halogen, so narrow a gap in r²SCAN was typically 45 to 65% narrower than HSE06's, which may itself be too wide."]}, "run_times": {"this_property": ["r²SCAN relaxation in a fixed cell, 6 runs (22 atoms, 135 k-points): from 11 s (2 steps) to 21 s (6 steps) on 16 vCPUs (AMD EPYC), summing to 89 s.", "r²SCAN single point with band energies, 3 runs (22 atoms, 96 k-points): from 9 s (bands at 39 k-points) to 13 s (bands at 48 k-points) on 16 vCPUs, summing to 32 s.", "Together these used 32 vCPU-minutes."]}}